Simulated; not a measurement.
{"step": "SiCl3I* → SiCl2I* + Cl*", "face": "IrSi(011)", "about": "Part of a network of reactions for the thermal atomic layer deposition of IrSi on itself. The slab was cut from the crystal at rev-vdW-DF2's lattice (a = 5.556, b = 3.295, c = 6.265 Å), and is 7.4 Å thick, with its lowest 50% of atoms held and Si outermost. In rev-vdW-DF2 it had the lowest surface energy, by only 1 to 3%, of 38 endings of 9 low-index faces that aren't polar, each in its smallest cell, at chemical potentials midway between those of the film's equilibria with its two neighbouring solids. In rev-vdW-DF2's tests of this slab with Cl, CO and an adatom, a finer k-mesh than the energies' moved an energy of adsorption by up to 0.03 eV (1.6%), and more held layers by 0.07 eV (4.1%), where the percentages are of those energies' mean size.", "method": "Plane-wave PAW DFT in our DFT code. rev-vdW-DF2 made the structures and vibrations, from starts that learned potentials proposed, and r²SCAN+rVV10, optB88-vdW and RPBE are single points on those structures. optB88-vdW is close kin to rev-vdW-DF2, so their agreement shows little, and RPBE has no dispersion, so it binds large fragments too weakly. A star marks what is adsorbed. Each fragment is alone in its cell on a clean face, where a film that grows is crowded and rough. Energies are electronic, with no zero-point energy unless they say so. The slab is Ir48Si48, with its lowest 48 atoms held, in a cell of 1.57 nm² by 27.5 Å, with a dipole correction. Its k-mesh is 2×2 shifted for structures and 2×2 shifted for energies, which are extrapolated from a Gaussian smearing of 0.2 eV. Each energy had a search for lower electronic states. rev-vdW-DF2's also tested for a magnet, and the other methods have spin only where it found one. Wavenumbers are with the slab held still, so by the reduced mass the stretch of a bond to one of its atoms is too low, by up to about half where that atom is much the lighter. Reactants and products are each at their lowest found, and apart, from runs that aren't among those timed here. For a metal complex that any cycle doses, a whole silane, H2, O2, O3 and N2O, that is only among the forms in which it lands from the gas. Free molecules and solids were relaxed in rev-vdW-DF2 too, in cells and meshes of their own, and each method has one cutoff for them and the slab. Atoms count as bonded within 1.22 times the sum of their covalent radii plus 0.1 Å, and hollows of different stacking aren't told apart.", "search": "The learned potential PET-MAD began 18 scans and 40 guesses with the bonds half made, and refined the lowest, which it also tried at 24 other places. Another learned potential climbed from 32 copies of the lowest tops. DFT tried 3 of the lowest paths, and a lower one may exist. Moves between sites and conformers are taken to be faster than the step. One calculator jumped between all these structures, which is the likely cause of any warning on its trajectory's energy.", "known_errors": ["Against 15 barriers of small molecules on Ru, Rh, Ir and NiAl, derived from measurements (three are those of functionals that match molecular beams, one of them RPBE), the mean absolute error was 0.41 eV (46% of the mean size) in rev-vdW-DF2, 0.50 (55%) in r²SCAN+rVV10, 0.35 (39%) in optB88-vdW and 0.16 (18%) in RPBE. On average rev-vdW-DF2 put the 7 from the gas 0.56 eV (77%) too low, the 5 splittings on the surface 0.29 eV (31%) too low and the 3 recombinations 0.28 eV (22%) too high. In rev-vdW-DF2, 29 differences between them of over 0.2 eV (0.87 on average) were 58% off, and 86% had the right sign. So rev-vdW-DF2 missed our pass mark (0.2 eV and 25%, with differences under 50% off and 85% right in sign). RPBE met it. Trends between faces are barely tested. No measured case had a halogen, a precursor or a large ligand, or was on Mo or a silicide.", "A random 162 steps were searched again on PET-MAD alone, about three times as hard and from another seed. In rev-vdW-DF2 its top was over 0.1 eV lower (about 14% of a typical barrier) in 24, and that much higher in 11. Only 10 of the lower ones were converged saddles that lead to the products, and those were at most 0.5 eV lower.", "As a test of the program alone, VASP made r²SCAN+rVV10 single points on the same structures for 1099 steps of smaller fragments without spin. Its barriers differed from our DFT code's by a mean 0.004 eV (0.6% of their mean size), and by at most 0.03."], "outcome": "The top is a saddle that was converged on DFT's forces, with a negative curvature along its mode. DFT relaxations from its two sides gave the structures before and after it. Those could stop at 0.05 eV/Å, so either may be a shelf and no true minimum.", "top_above_the_reactants_eV": {"rev-vdW-DF2": 0.59, "r²SCAN+rVV10": 0.68, "optB88-vdW": 0.61, "RPBE": 0.94, "range": "0.35 eV, 50% of their mean size (0.09 eV without RPBE)"}, "top_above_the_free_molecule_eV": {"rev-vdW-DF2": -0.04, "r²SCAN+rVV10": -0.01, "optB88-vdW": -0.09, "RPBE": 1.24, "range": "1.33 eV, 386% of their mean size (0.08 eV without RPBE)", "signs": "differ, but only by RPBE's"}, "reaction_energy_eV": {"rev-vdW-DF2": -1.77, "r²SCAN+rVV10": -2.01, "optB88-vdW": -1.7, "RPBE": -1.49, "range": "0.52 eV, 30% of their mean size (0.31 eV without RPBE)", "signs": "agree"}, "rates": {"about": "By transition-state theory, at kT/h over the highest in free energy of the top and the two sides, with no tunnelling, diffusion or count of equivalent paths. Where two fragments meet, a constant is per site, and is to be multiplied by both coverages. The adsorbate's atoms vibrate harmonically on a rigid slab, with imaginary modes and those under 50 cm⁻¹ raised to that, which understates the entropy of what is loosely bound.", "°C": [200, 300, 400], "forward": {"rev-vdW-DF2_zero_point_change_to_the_top_eV": -0.02, "rev-vdW-DF2_prefactor_over_the_top_at_300_°C_per_s": "2.4e+12", "log10_rate_constant_per_s": {"rev-vdW-DF2": [6.3, 7.4, 8.1], "r²SCAN+rVV10": [5.3, 6.6, 7.5], "optB88-vdW": [6.1, 7.2, 8.0], "RPBE": [2.6, 4.3, 5.5], "range": [3.7, 3.1, 2.6], "range_without_RPBE": [1.0, 0.8, 0.6]}}, "backward": {"rev-vdW-DF2_zero_point_change_to_the_top_eV": -0.01, "rev-vdW-DF2_prefactor_over_the_top_at_300_°C_per_s": "5.2e+12", "log10_rate_constant_per_s": {"rev-vdW-DF2": [-12.3, -7.9, -4.9], "r²SCAN+rVV10": [-15.9, -10.9, -7.4], "optB88-vdW": [-11.8, -7.5, -4.5], "RPBE": [-13.1, -8.6, -5.4], "range": [4.1, 3.4, 2.9], "range_without_RPBE": [4.1, 3.4, 2.9]}}, "from_the_gas": {"about": "Of an ideal gas that is trapped at every collision, and then either leaves or takes this step, on 15 sites a nm².", "collisions_per_site_and_s_at_10_Pa": [5000.0, 4500.0, 4200.0], "log10_chance_per_collision": {"rev-vdW-DF2": [-4.2, -4.1, -4.0], "r²SCAN+rVV10": [-4.6, -4.4, -4.2], "optB88-vdW": [-3.7, -3.7, -3.6], "RPBE": [-17.9, -15.4, -13.6], "range": [14.2, 11.7, 10.0], "range_without_RPBE": [0.9, 0.7, 0.6]}}}, "in_rev-vdW-DF2": {"apart": {"SiCl3I*": "I to 1 Ir", "Cl*": "Cl to 1 Si", "SiCl2I*": "Si to 1 Ir; I to 1 Si"}, "along_the_path": {"before": {"eV_against_the_top_on_the_structures_mesh": -0.54, "parting_Si2–Cl4_Å": 2.05, "bonded": "I to 1 Ir"}, "top": {"eV_against_the_top_on_the_structures_mesh": 0.0, "parting_Si2–Cl4_Å": 2.19, "bonded": "Cl to 1 Si; I to 1 Ir"}, "after": {"eV_against_the_top_on_the_structures_mesh": -3.08, "parting_Si2–Cl4_Å": 3.99, "bonded": "Si to 2 Ir; Cl to 1 Si; I to 1 Si"}}, "at_the_top": {"bonds_to_the_slab_Å": {"Cl4–Si(s)": [2.54], "I5–Ir(s)": [2.85]}, "own_bonds_Å": {"Cl1–Si2": 2.08, "Si2–Cl3": 2.06, "Si2–Cl4": 2.19, "Si2–I5": 2.6}, "bader_charge_e": -0.14, "bader_charges_e": {"Cl1": -0.71, "Si2": 2.11, "Cl3": -0.71, "Cl4": -0.67, "I5": -0.15}, "work_function_eV": {"clean": 4.95, "with_it": 4.9}, "d_band_centre_of_the_bonded_atoms_when_clean_eV": -2.14, "largest_move_of_a_slab_atom_Å": 0.16, "wavenumbers_cm-1": "106i 28 37 43 47 69 103 109 111 150 185 225 379 452 528", "structure_Å": "Cl1 0.00 0.00 4.82; Si2 0.10 0.34 2.77; Cl3 0.23 2.38 2.49; Cl4 2.17 -0.35 2.55; I5 -2.31 -0.43 2.18; Si(s) 2.33 -0.06 0.03; Ir(s) -2.55 0.65 -0.45"}}, "notes": ["SiCl3I* is taken as it lands from the gas, with no full bond from its Si to the slab. A form with one may be much lower, and may be the one in which it lands on another face.", "Past the top further bonds part, to give SiCl2* + Cl* + I*, so the path doesn't end at the equation's products, and any backward rate follows only from detailed balance.", "In RPBE the reactant lies above the free molecule at this structure, so that method's rates here mean little."], "run_times": ["a search for a fragment's poses with the learned potential PET-MAD (101 atoms): 532 s on 16 vCPUs (AMD EPYC).", "a search for a step's saddles with the learned potential PET-MAD (101 atoms): 2,310 s on 16 vCPUs (Intel Xeon).", "rev-vdW-DF2 search for a saddle and its ends in our DFT code, with the learned potential PET-MAD choosing the steps, 2 runs (101 atoms): 790 to 2,097 s each on 16 vCPUs (AMD EPYC).", "rev-vdW-DF2 relaxation of a slab in our DFT code (96 atoms): 55 s on 16 vCPUs (AMD EPYC).", "rev-vdW-DF2 single point on a slab in our DFT code, with a search for lower electronic states, 3 runs (96 to 101 atoms): 26 to 401 s each on 16 vCPUs (AMD EPYC, Intel Xeon).", "r²SCAN+rVV10 single point on a slab in our DFT code, with a search for lower electronic states, 2 runs (96 to 101 atoms): 152 to 161 s each on 16 vCPUs (AMD EPYC).", "optB88-vdW single point on a slab in our DFT code, with a search for lower electronic states, 2 runs (96 to 101 atoms): 31 to 56 s each on 16 vCPUs (AMD EPYC, Intel Xeon).", "RPBE single point on a slab in our DFT code, with a search for lower electronic states, 2 runs (96 to 101 atoms): 26 to 45 s each on 16 vCPUs (AMD EPYC).", "searches for saddles and their ends with a learned potential, and not DFT (101 atoms): 13 s on one shared H100.", "rev-vdW-DF2 force constants of an adsorbate by finite differences in our DFT code (101 atoms): 1,409 s on 16 vCPUs (Intel Xeon)."]}